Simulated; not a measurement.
{"material": "amorphous Sn₄₆Hf₃₀Zn₁₄In₁₀ oxide", "family": "amorphous oxide semiconductors", "design": {"base": "Sn", "second": "Hf", "second_percent": 30, "third": "In", "third_percent": 10, "fourth": "Zn", "fourth_percent": 14}, "nominal_atomic_percent": {"Hf": 10.68, "In": 3.56, "O": 64.41, "Sn": 16.37, "Zn": 4.98}, "method": "One cell of this glass, which learned potentials quenched from the melt and DFT then relaxed. One cell's values scatter about the glass's. Springs kept the hot anions from pairing. So fast a quench leaves more disorder than a real glass has, and the composition may really crystallise or unmix. VASP then calculated the cells in r²SCAN+rVV10 at one k-point, without spin. A cell counts as relaxed if no force is over 0.15 eV/Å. A learned potential proposes how the ions follow a strain or a field, and directions in which it slides are pinned. That can leave one cell's modulus a fifth too high. The moduli are Voigt's averages, an upper bound. Neighbours are counted within 1.32 times the cation's usual distance to its three nearest anions, and their means are over the cations. The mean bond length averages each kind of bond's median. The formation energy is from the elements' crystals and molecules, whose runs had their own cutoff and k-meshes, with no correction. The electrons' responses are plain r²SCAN's. The spectrum is of independent electrons on a finer mesh, with the empty bands raised by HSE06's shift. Tauc's line is fitted where α is 30,000 to 200,000 per cm, and no gap is given where it ends well below the cells' lowest transitions. The index is at 633 nm, from ε∞ in a finite field, with that spectrum's dispersion.", "check_against_measurements": {"summary": "Against measurements on dense films and bulk glasses of oxides and oxynitrides, this method's mean error, and its root-mean-square error in a change, were: density 1% low and 5% (45 cases); Young's modulus 18% low and 21% (29 cases); index 1% high and 3% (34 cases); dielectric constant κ 3% low and 37% (76 cases); Tauc gap 13% low and 23% (31 cases, and 1 with no value). Over amorphous materials of all sorts, they were 1% high and 2% for 50 bond lengths, and 1% high and 13% for 53 coordination numbers. No formation energy or thermal conductivity was compared.", "properties": {"density": {"bar": "met", "least_change_taken_as_resolved": "12%"}, "Young's modulus": {"bar": "missed, with an error in a change of 21% (23% among films), against a bar of 11% and 64% for predicting no change", "least_change_taken_as_resolved": "26%"}, "refractive index": {"bar": "missed, with an error in a change of 4.1% among films, against a bar of 3.5% and 19% for predicting no change", "least_change_taken_as_resolved": "7%"}, "dielectric constant κ": {"bar": "missed, with an error in a change of 37% (45% among films), against a bar of 15% and 90% for predicting no change", "least_change_taken_as_resolved": "57%"}, "mean bond length": {"bar": "missed, with an error in a change of 2.7% among films, against a bar of 2% and 22% for predicting no change", "least_change_taken_as_resolved": "4%"}, "mean coordination number": {"bar": "missed, with an error in a change of 13% (15% among films), against a bar of 10% and 69% for predicting no change", "least_change_taken_as_resolved": "17%"}}}, "atoms_in_the_cell": {"Hf": 11, "In": 4, "O": 65, "Sn": 16, "Zn": 5}, "density_g_per_cm3": 7.475, "youngs_modulus_gpa": 133.838, "mean_coordination": 5.833, "mean_bond_length_angstrom": 2.091, "formation_energy_ev_per_atom": -2.355, "bulk_modulus_gpa": 117.563, "shear_modulus_gpa": 51.073, "failures": [], "structure_from_the_learned_potential": {"cubic_cell_side_angstrom": 10.837, "positions_angstrom": {"Hf": [[8.5, 2.686, 0.665], [8.001, 7.321, 2.485], [6.018, 3.946, 1.925], [5.427, 5.481, 5.133], [9.075, 2.189, 7.214], [10.113, 0.054, 9.391], [3.827, 0.03, 6.451], [4.952, 0.666, 0.001], [2.957, 7.981, 4.757], [7.994, 5.395, 7.204], [0.195, 4.011, 9.315]], "In": [[8.729, 9.498, 5.978], [0.664, 4.021, 5.393], [6.521, 2.031, 5.182], [4.875, 7.142, 1.985]], "O": [[5.086, 5.353, 0.573], [6.398, 4.738, 8.357], [6.909, 2.306, 7.469], [8.986, 5.684, 3.121], [10.437, 3.433, 3.448], [9.181, 1.205, 2.079], [10.238, 8.219, 6.771], [4.348, 4.321, 6.435], [3.638, 8.717, 2.914], [5.749, 10.108, 1.508], [6.907, 7.307, 0.687], [6.213, 10.589, 9.689], [4.79, 2.311, 9.782], [8.66, 1.372, 10.045], [3.384, 1.797, 7.321], [8.769, 9.287, 1.984], [1.875, 3.496, 10.158], [6.348, 8.199, 3.242], [6.655, 6.72, 6.215], [3.152, 10.139, 10.681], [10.086, 3.906, 0.42], [5.317, 3.105, 3.861], [0.254, 5.994, 9.509], [7.28, 4.264, 0.228], [9.649, 5.377, 5.898], [6.455, 1.717, 1.094], [8.279, 6.487, 8.996], [8.958, 0.224, 7.527], [4.103, 6.866, 6.377], [7.159, 9.23, 7.202], [9.764, 6.891, 1.135], [3.855, 3.743, 1.88], [2.506, 7.562, 8.575], [7.072, 4.315, 5.591], [4.713, 9.021, 5.319], [0.898, 10.648, 8.008], [1.083, 9.108, 1.342], [6.809, 0.238, 3.849], [1.351, 4.347, 7.394], [10.712, 2.074, 8.526], [9.762, 10.505, 4.493], [6.253, 5.624, 3.059], [3.835, 4.92, 9.02], [1.626, 5.209, 1.522], [4.29, 9.637, 7.891], [3.885, 0.519, 4.289], [5.707, 0.511, 6.254], [1.603, 6.891, 6.173], [8.595, 2.197, 5.168], [2.342, 3.36, 4.271], [5.726, 7.526, 9.123], [9.111, 8.037, 4.241], [7.779, 3.298, 2.576], [3.845, 6.238, 3.888], [3.274, 6.948, 0.518], [9.182, 4.007, 8.104], [0.112, 2.062, 5.893], [2.266, 9.522, 5.959], [0.385, 0.762, 0.001], [0.84, 0.403, 2.971], [3.447, 1.146, 1.614], [8.857, 9.192, 9.897], [0.469, 8.762, 9.572], [0.74, 5.623, 3.953], [0.976, 8.236, 4.005]], "Sn": [[5.484, 8.179, 7.207], [7.536, 0.101, 1.999], [3.577, 2.226, 3.306], [5.185, 9.874, 3.543], [9.79, 7.401, 10.025], [6.518, 5.877, 10.025], [10.602, 9.402, 2.953], [4.964, 3.247, 8.066], [10.167, 1.537, 3.937], [3.117, 4.776, 0.155], [2.247, 8.349, 10.495], [10.565, 5.104, 2.038], [2.809, 5.746, 7.507], [10.601, 6.974, 5.123], [1.222, 8.755, 7.498], [1.782, 0.173, 1.16]], "Zn": [[6.78, 0.276, 7.93], [8.473, 4.161, 4.179], [2.538, 5.017, 3.213], [1.469, 1.642, 7.488], [6.932, 8.847, 10.001]]}}, "structure_relaxed_by_dft": {"cubic_cell_side_angstrom": 10.812, "positions_angstrom": {"Hf": [[8.49, 2.671, 0.668], [7.964, 7.278, 2.494], [6.007, 3.924, 1.916], [5.427, 5.471, 5.1], [9.063, 2.182, 7.201], [10.106, 0.04, 9.382], [3.816, 0.037, 6.427], [4.92, 0.671, 0.003], [2.939, 7.971, 4.727], [7.976, 5.402, 7.194], [0.194, 4.012, 9.28]], "In": [[8.689, 9.473, 5.965], [0.658, 4.015, 5.38], [6.509, 2.02, 5.161], [4.852, 7.143, 1.965]], "O": [[5.074, 5.324, 0.567], [6.387, 4.731, 8.339], [6.906, 2.307, 7.469], [8.959, 5.647, 3.113], [10.436, 3.407, 3.416], [9.175, 1.183, 2.077], [10.217, 8.2, 6.751], [4.324, 4.339, 6.428], [3.6, 8.726, 2.892], [5.719, 10.089, 1.494], [6.893, 7.302, 0.68], [6.187, 10.572, 9.676], [4.755, 2.348, 9.793], [8.631, 1.323, 10.049], [3.406, 1.816, 7.315], [8.728, 9.253, 1.983], [1.87, 3.463, 10.128], [6.308, 8.178, 3.241], [6.645, 6.712, 6.191], [3.154, 10.109, 10.652], [10.066, 3.891, 0.404], [5.303, 3.123, 3.862], [0.26, 5.996, 9.498], [7.277, 4.261, 0.238], [9.626, 5.352, 5.882], [6.42, 1.73, 1.098], [8.263, 6.483, 8.977], [8.952, 0.213, 7.513], [4.096, 6.86, 6.333], [7.145, 9.192, 7.225], [9.744, 6.875, 1.15], [3.851, 3.72, 1.871], [2.495, 7.537, 8.537], [7.048, 4.297, 5.595], [4.688, 9.017, 5.3], [0.926, 10.642, 7.997], [1.067, 9.063, 1.329], [6.8, 0.241, 3.827], [1.344, 4.335, 7.386], [10.678, 2.067, 8.528], [9.727, 10.463, 4.475], [6.266, 5.617, 3.043], [3.82, 4.913, 8.995], [1.623, 5.187, 1.494], [4.248, 9.613, 7.872], [3.885, 0.537, 4.286], [5.712, 0.499, 6.247], [1.606, 6.852, 6.127], [8.583, 2.189, 5.157], [2.343, 3.378, 4.274], [5.688, 7.497, 9.101], [9.06, 7.995, 4.238], [7.769, 3.266, 2.578], [3.851, 6.238, 3.852], [3.267, 6.926, 0.503], [9.165, 4.005, 8.083], [0.114, 2.054, 5.894], [2.247, 9.509, 5.925], [0.401, 0.764, 0.019], [0.852, 0.394, 2.979], [3.444, 1.132, 1.625], [8.838, 9.182, 9.883], [0.463, 8.76, 9.545], [0.731, 5.616, 3.924], [0.955, 8.221, 3.989]], "Sn": [[5.459, 8.164, 7.192], [7.516, 0.099, 1.969], [3.564, 2.236, 3.305], [5.171, 9.86, 3.525], [9.764, 7.394, 10.016], [6.5, 5.866, 10.007], [10.56, 9.374, 2.929], [4.969, 3.238, 8.047], [10.152, 1.521, 3.936], [3.117, 4.735, 0.143], [2.245, 8.321, 10.453], [10.544, 5.077, 2.034], [2.819, 5.725, 7.466], [10.568, 6.953, 5.106], [1.222, 8.75, 7.472], [1.787, 0.149, 1.174]], "Zn": [[6.78, 0.284, 7.931], [8.458, 4.136, 4.185], [2.532, 5.029, 3.191], [1.493, 1.677, 7.519], [6.91, 8.826, 9.961]]}}, "run_times": ["melt and quench on the learned potential PET-MAD-S 1.6 (with VASP's single points, to correct its pressure), 6 runs (98 to 101 atoms): 4,471 to 6,657 s each on 16 vCPUs (AMD EPYC).", "r²SCAN+rVV10 relaxation in VASP, 6 runs (98 to 101 atoms): 822 to 5,271 s each on 16 vCPUs (AMD EPYC, Intel Xeon).", "r²SCAN response to a field in VASP, 4 runs (99 to 101 atoms): 1,462 to 2,760 s each on 16 vCPUs (AMD EPYC, Intel Xeon).", "r²SCAN+rVV10 force constants in VASP, 4 runs (99 to 101 atoms): 1,708 to 2,346 s each on 16 vCPUs (AMD EPYC, Intel Xeon).", "r²SCAN+rVV10 elastic constants in VASP, 6 runs (98 to 101 atoms): 2,400 to 3,685 s each on 16 vCPUs (AMD EPYC, Intel Xeon).", "HSE06 levels in VASP, 4 runs (99 to 101 atoms): 168 to 390 s each on 16 vCPUs (AMD EPYC, Intel Xeon).", "r²SCAN optical spectrum in VASP, 4 runs (99 to 101 atoms): 1,456 to 1,596 s each on 16 vCPUs (AMD EPYC, Intel Xeon)."]}